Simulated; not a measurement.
{"formula": "Ti8AlSn2", "space_group": "C2/m", "property": "plasma frequency and Fermi velocity", "method": {"name": "r²SCAN", "program": "The DFT code and BoltzTraP2 26.3.1", "known_error": "In our tests on 28 metals, its plasma frequencies missed the measured ones by 13% in the median and were mostly too high, most of all in the magnets Fe and FeSn, at 1.7 and 2.6 times the measured."}, "notes": ["BoltzTraP2 interpolated the bands from 3289 irreducible k-points. The sums over the Fermi surface are at 300 K, without spin–orbit coupling. The plasma frequency is Drude's, unscreened. All electrons are taken to have one mean free path λ, which isn't calculated. Correlations that make electrons heavier are left out.", "These are the figures of the magnetic order that is given, and can change much with that order.", "The remaining notes are on the crystal's structure and ground state.", "r²SCAN can give a metal moments that are too large, or that the real one lacks, and can choose the wrong order."], "values": {"plasma_frequency_eV": 1.43, "rms_fermi_velocity_1e5_m_per_s": 1.39, "resistivity_times_mean_free_path_1e-16_ohm_m2": 36.3, "lowest_plasma_frequency_eV": 1.06, "highest_plasma_frequency_eV": 1.78, "resistivity_times_mean_free_path_along_best_axis_1e-16_ohm_m2": 24.5, "resistivity_times_mean_free_path_along_worst_axis_1e-16_ohm_m2": 58.7}, "structure": {"cell": {"a": 14.525, "b": 4.191, "c": 6.97, "beta": 112.14}, "sites": [["Ti", "4i", 0.0843, 0, 0.442], ["Ti", "4i", 0.1777, 0, 0.9145], ["Ti", "4i", 0.3625, 0, 0.8115], ["Ti", "4i", 0.4581, 0, 0.2392], ["Al", "2a", 0, 0, 0], ["Sn", "4i", 0.2854, 0, 0.3501]], "relaxed_in": "r²SCAN", "starting_structure": "a calculated one from the Alexandria database"}, "ground_state": {"method": "r²SCAN", "program": "dft", "energy_above_hull_meV_per_atom": 64, "magnetic_order": "antiferromagnetic"}, "notes_on_the_results": {"notes": ["The plasma frequency is 1.78 eV along b, 1.35 at 6° from the normal to the bc plane and 1.06 at 6° from c, with a root mean square of 1.43. On their own k-mesh, these sums have 0.72 states per eV and atom at the Fermi level.", "The resistivity times λ is 24.5 × 10⁻¹⁶ Ω m² along b, 40.3 at 16° from the normal to the bc plane and 58.7 at 16° from c, with a harmonic mean of 36.3."]}, "run_times": {"this_property": ["r²SCAN single point with band energies, 17 runs (22 atoms, 288 k-points, spin-polarised): from 90 s (bands at 64 k-points) to 3.3 min (bands at 470 k-points) on 16 vCPUs (AMD EPYC), summing to 43 min.", "BoltzTraP2, band interpolation and Boltzmann transport, 4 runs (22 atoms, 24 bands): from 5 s (64 irreducible k-points) to 10 s (1,180 irreducible k-points) on 4 vCPUs (Intel Xeon), summing to 27 s.", "BoltzTraP2, band interpolation and Boltzmann transport (22 atoms, 24 bands, 3,289 irreducible k-points): 27 s on 32 vCPUs (AMD EPYC).", "Together these used 12 vCPU-hours."]}}